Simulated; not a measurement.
{"formula": "Ca3Ni2Ga2", "space_group": "Pbcm", "property": "relaxed structure and formation energy", "method": {"name": "r²SCAN", "program": "dft", "known_error": "On alloys and other crystals with few anions or none in our tests, it missed measured formation enthalpies by 0.05 eV per atom and volumes by 1.5% on average. Its competing phases and elements may have used any of our builds. Put on one zero, their energies agreed within 0.13 meV per atom in nine of ten, but about one magnetic run in fifty ended in another state."}, "notes": ["A learned potential took the relaxation's first steps, and DFT finished it. No distortion of lower symmetry was looked for, except any that an order of spins or orbitals brings, so the crystal may be unstable against one.", "The hull is built from a list of measured and predicted phases of these elements, in the same method. Most of those were relaxed by a learned potential and then loosely by DFT, which in a few left the potential's cell as it was.", "In our tests the cohesive energies of 22 transition metals missed by 0.4 eV per atom on average, and a compound carries its elements' errors in proportion.", "The states at the Fermi level are averaged over about 0.1 eV.", "A label such as Ca1 counts that element's sites, in the structure's order.", "The formation energy is relative to fcc Ca, ferromagnetic fcc Ni and α-Ga.", "Our list of phases has no other structure of this formula, so none was compared."], "structure": {"cell": {"a": 5.71, "b": 7.862, "c": 13.069}, "sites": [["Ca", "4d", 0.1452, 0.2348, 0.25], ["Ca", "8e", 0.3582, 0.6085, 0.5988], ["Ni", "8e", 0.1231, 0.5261, 0.0873], ["Ga", "4c", 0.1129, 0.25, 0], ["Ga", "4d", 0.3233, 0.5826, 0.25]], "relaxed_in": "r²SCAN", "before_relaxation": {"source": "a calculated one from the Alexandria database", "space_group": "Pbcm", "cell": {"a": 5.749, "b": 7.896, "c": 13.225}, "sites": [["Ca", "4d", 0.142, 0.2381, 0.25], ["Ca", "8e", 0.3583, 0.6074, 0.5989], ["Ni", "8e", 0.1244, 0.5272, 0.088], ["Ga", "4c", 0.1157, 0.25, 0], ["Ga", "4d", 0.3285, 0.5864, 0.25]]}}, "values": {"formation_energy_eV_per_atom": -0.414, "energy_above_hull_meV_per_atom": 0, "cohesive_energy_eV_per_atom": 3.45, "band_gap_eV": 0.0, "states_at_fermi_level_per_eV_per_atom": 0.53, "unenhanced_sommerfeld_coefficient_mJ_per_K2_per_mol_of_atoms": 1.24, "density_g_per_cm3": 4.27, "volume_Å3_per_atom": 20.95, "magnetic_order": "none", "dimensions_of_bonding": 3, "is_polar": false, "nearest_neighbours_Å": {"Ni–Ga": 2.45, "Ca–Ni": 2.85, "Ca–Ga": 2.92}, "neighbours": {"Ca1": "5 Ga at 2.92 to 3.27 Å, 4 Ni (2 at 3.09 and 2 at 3.13 Å) and 6 Ca (2 at 3.56, 2 at 3.67 and 2 at 3.70 Å)", "Ca2": "4 Ni at 2.85 to 3.17 Å, 5 Ga at 3.08 to 3.47 Å and 5 Ca at 3.41 to 3.70 Å", "Ni": "3 Ga (2 at 2.45 and 1 at 2.49 Å), 1 Ni at 2.71 Å and 6 Ca at 2.85 to 3.17 Å", "Ga1": "4 Ni (2 at 2.45 and 2 at 2.49 Å) and 8 Ca at 3.18 to 3.47 Å [distorted icosahedron]", "Ga2": "2 Ni at 2.45 Å (120° apart) and 7 Ca at 2.92 to 3.26 Å"}, "lowest_mixture_of_other_formulas": [{"formula": "Ca3Ni4Ga4", "space_group": "I-43m", "share_of_atoms": 0.399, "formation_energy_eV_per_atom": -0.508, "structure_is_from": "the Materials Project"}, {"formula": "Ca2Ni2Ga", "space_group": "C2/c", "share_of_atoms": 0.352, "formation_energy_eV_per_atom": -0.335, "structure_is_by_analogy": true}, {"formula": "Ca28Ga11", "space_group": "Imm2", "share_of_atoms": 0.249, "formation_energy_eV_per_atom": -0.362, "structure_is_from": "the Materials Project"}], "energy_above_that_mixture_meV_per_atom": -3}, "notes_on_the_results": {"notes": ["The relaxed crystal is itself among the listed phases, one built by analogy with a form of Ca₃Pd₂Ga₂.", "No lower state came from starting with parallel or opposed spins."]}, "run_times": {"relaxation_and_ground_state": ["The learned potential PET-OMat, first guess at the structure, which DFT may not use (28 atoms): 9 s on 4 vCPUs (Intel Xeon).", "r²SCAN single point (28 atoms, 16 k-points, spin-polarised): 98 s on 4 vCPUs (Intel Xeon).", "r²SCAN single point, 13 runs: from 12 s (28 atoms, 60 k-points, light settings) to 97 s (28 atoms, 60 k-points, spin-polarised, light settings) on 16 vCPUs (Intel Xeon), summing to 9.1 min.", "r²SCAN relaxation (28 atoms, 105 k-points, 5 steps): 43 s on 16 vCPUs (Intel Xeon).", "r²SCAN single point with band energies (28 atoms, 105 k-points, bands at 102 k-points): 70 s on 16 vCPUs (Intel Xeon).", "Together these used 3.1 vCPU-hours."]}}